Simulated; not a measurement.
{"formula": "Au5Zn2Al2", "space_group": "C2/m", "property": "relaxed structure and formation energy", "method": {"name": "r²SCAN", "program": "our DFT code", "known_error": "On alloys and other crystals with few anions or none in our tests, it missed measured formation enthalpies by 0.05 eV per atom and volumes by 1.5% on average. Its competing phases and elements may have used any of our builds. Put on one zero, their energies agreed within 0.13 meV per atom in nine of ten, but about one magnetic run in fifty ended in another state."}, "notes": ["A learned potential took the relaxation's first steps, and DFT finished it. No distortion of lower symmetry was looked for, except any that an order of spins or orbitals brings, so the crystal may be unstable against one.", "The values with spin–orbit coupling rest on a further run, with no atom moved. All the others leave it out. In our tests on six compounds, our DFT code and VASP differed by 0.01 eV per atom on average in the coupling's effect on the formation energy.", "The hull is built from a list of measured and predicted phases of these elements, in the same method. Most of those were relaxed by a learned potential and then loosely by DFT, which in a few left the potential's cell as it was.", "In our tests the cohesive energies of 22 transition metals missed by 0.4 eV per atom on average, and a compound carries its elements' errors in proportion.", "The states at the Fermi level are averaged over about 0.1 eV.", "A label such as Au1 counts that element's sites, in the structure's order.", "The formation energy is relative to fcc Au, hcp Zn and fcc Al.", "Our list of phases has no other structure of this formula, so none was compared."], "structure": {"cell": {"a": 13.253, "b": 4.38, "c": 5.396, "beta": 106.33}, "sites": [["Au", "2a", 0, 0, 0], ["Au", "4i", 0.1938, 0, 0.7913], ["Au", "4i", 0.401, 0, 0.5848], ["Zn", "4i", 0.4037, 0, 0.0953], ["Al", "4i", 0.1974, 0, 0.2984]], "relaxed_in": "r²SCAN", "before_relaxation": {"source": "a calculated one from the Alexandria database", "space_group": "C2/m", "cell": {"a": 13.299, "b": 4.454, "c": 5.482, "beta": 106.16}, "sites": [["Au", "2a", 0, 0, 0], ["Au", "4i", 0.1937, 0, 0.7867], ["Au", "4i", 0.3988, 0, 0.5884], ["Zn", "4i", 0.404, 0, 0.1006], ["Al", "4i", 0.1967, 0, 0.2935]]}}, "values": {"formation_energy_eV_per_atom": -0.26, "energy_above_hull_meV_per_atom": 46, "cohesive_energy_eV_per_atom": 3.29, "band_gap_eV": 0.0, "states_at_fermi_level_per_eV_per_atom": 0.26, "unenhanced_sommerfeld_coefficient_mJ_per_K2_per_mol_of_atoms": 0.61, "density_g_per_cm3": 12.92, "volume_Å3_per_atom": 16.7, "magnetic_order": "none", "formation_energy_with_spin_orbit_eV_per_atom": -0.271, "band_gap_with_spin_orbit_eV": 0.0, "states_at_fermi_level_with_spin_orbit_per_eV_per_atom": 0.26, "dimensions_of_bonding": 3, "is_polar": false, "nearest_neighbours_Å": {"Au–Zn": 2.65, "Au–Al": 2.66}, "neighbours": {"Au1": "4 Zn at 2.66 Å, 2 Al at 2.66 Å and 6 Au (2 at 3.08 and 4 at 3.14 Å)", "Au2": "4 Al (1 at 2.67, 1 at 2.72 and 2 at 2.74 Å), 3 Zn (2 at 2.70 and 1 at 2.80 Å) and 6 Au at 3.01 to 3.24 Å", "Au3": "3 Zn (1 at 2.65, 1 at 2.68 and 1 at 2.75 Å), 3 Al at 2.71 Å and 5 Au (3 at 3.01 and 2 at 3.14 Å)", "Zn": "8 Au at 2.65 to 2.80 Å, 1 Zn at 3.01 Å and 2 Al at 3.08 Å", "Al": "8 Au at 2.66 to 2.74 Å, 2 Zn at 3.08 Å and 2 Al at 3.13 Å"}, "lowest_mixture_of_other_formulas": [{"formula": "Au7Al4", "space_group": "P2_1/m", "share_of_atoms": 0.524, "formation_energy_eV_per_atom": -0.349, "structure_is_from": "our own calculations"}, {"formula": "AuZn", "space_group": "P2_13", "share_of_atoms": 0.318, "formation_energy_eV_per_atom": -0.232, "structure_is_by_analogy": true}, {"formula": "Au2Zn2Al", "space_group": "P2_1/m", "share_of_atoms": 0.159, "formation_energy_eV_per_atom": -0.313, "structure_is_from": "our own calculations"}], "energy_above_that_mixture_meV_per_atom": 46}, "notes_on_the_results": {"notes": ["The AuZn in the mixture lies 10 meV per atom below a measured form, which is in space group Pm-3m (COD 1510322).", "No lower state came from starting with parallel spins."]}, "run_times": {"relaxation_and_ground_state": ["The learned potential PET-MAD, first guess at the structure, which DFT may not use (9 atoms): 13 s on 4 vCPUs (Intel Xeon).", "Our DFT code, r²SCAN single point, 2 runs (9 atoms): 13 s (60 k-points, spin-polarised) and 16 s (243 k-points, light settings) on 4 vCPUs (Intel Xeon).", "Our DFT code, r²SCAN single point, 3 runs (9 atoms): from 6 s (588 k-points) to 8 s (243 k-points, spin-polarised, light settings) on 16 vCPUs, summing to 20 s.", "Our DFT code, r²SCAN relaxation, 2 runs (9 atoms): 10 s (280 k-points, 9 steps) and 22 s (588 k-points, 5 steps) on 16 vCPUs.", "Our DFT code, r²SCAN single point with band energies (9 atoms, 324 k-points, bands at 433 k-points): 10 s on 16 vCPUs (AMD EPYC).", "Our DFT code, r²SCAN single point with density of states (9 atoms, 144 k-points, 1,152-point k-mesh for the density of states): 14 s on 16 vCPUs (Intel Xeon).", "Our DFT code, r²SCAN+SOC single point with density of states (9 atoms, 144 k-points, 1,152-point k-mesh for the density of states): 40 s on 16 vCPUs (Intel Xeon).", "Together these used 34 vCPU-minutes."]}}